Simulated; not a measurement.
{"formula": "FrNaPo", "space_group": "P4/nmm", "property": "Bader charges", "method": {"name": "r²SCAN+rVV10, with Bader's analysis of the density", "program": "our DFT code", "known_error": "In our tests on over 100 crystals, our DFT code's and VASP's mean charges of an element differed by 0.01 e in the median, and by about 0.3 e at most, in perchlorates, where our DFT code's match a calculation with all the electrons."}, "notes": ["A Bader charge is not an oxidation state: in a salt it's usually smaller, and in an alloy it also counts how the atoms share the space.", "Our own script averages the atoms' charges, and gives any maximum of the density on a bond between two like atoms of a non-metal or metalloid to those atoms.", "The values leave out spin–orbit coupling.", "The remaining notes are on the crystal's structure and ground state.", "Nearly all the compounds of Fr and Po from which the hull is built are copies of like elements' compounds, so a missing competing phase is likelier than usual.", "Without spin–orbit coupling, the gap in r²SCAN+rVV10 of a compound of Pb, Bi or Po can be far wider than the real one, as it is in PbTe and Bi₂Te₃.", "With spin–orbit coupling a gap in r²SCAN+rVV10 is usually too narrow, so it needn't be nearer the real one than the gap without."], "structure": {"origin_choice": 2, "cell": {"a": 5.43, "c": 8.806}, "sites": [["Fr", "2c", 0.25, 0.25, 0.3458], ["Na", "2a", 0.75, 0.25, 0], ["Po", "2c", 0.25, 0.25, 0.8022]], "relaxed_in": "r²SCAN+rVV10", "starting_structure": "a guess, made by putting other elements into another crystal's structure, with its cell estimated from like compounds, by learned potentials and a fit to DFT's volumes"}, "values": {"mean_charges_e": {"Fr": 0.71, "Na": 0.81, "Po": -1.51}, "mean_basin_volumes_Å3": {"Fr": 49.0, "Na": 11.1, "Po": 68.4}}, "ground_state": {"method": "r²SCAN+rVV10", "program": "our DFT code", "energy_above_hull_meV_per_atom": 0, "magnetic_order": "none"}, "run_times": {"this_property": ["Our DFT code, r²SCAN+rVV10 single point with Bader charges (6 atoms, 150 k-points): 19 s on 4 vCPUs (Intel Xeon)."]}}